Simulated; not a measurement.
{"formula": "Tm(HCO2)3", "space_group": "R3m", "property": "spontaneous polarisation and its reversal", "method": {"name": "r²SCAN, with a search for a non-polar structure from which the Berry phase could be followed, at 0 K", "program": "Our DFT code, with our own scripts for that search", "known_error": "In our tests on eight crystals a second program repeated the reference's energy within about 4 meV per atom, but those references all had sound paths to their crystals, and lay less than 200 meV per atom above them."}, "notes": ["The reference was relaxed with its symmetry held, and is given with its own axes, origin and order of sites.", "References were sought only in the crystal's primitive cell. An antipolar order that needs a larger cell wasn't tried, and could lie far lower, even below the crystal.", "The remaining notes are on the crystal's structure and ground state.", "Tm is calculated as trivalent, with its 4f electrons held in the core, so their moment and levels are left out. Its PAW file is pslibrary's, regenerated with an added f projector that was set by agreement with VASP.", "Tm's empty 4f level may really lie below the conduction band, and narrow the gap.", "The gap in r²SCAN is usually too narrow, unless a real 4f level lies inside it."], "caution": "Some of these results are doubtful; see the notes after them.", "values": {"spontaneous_polarisation_μC_per_cm2": null, "switching_barrier_upper_bound_meV_per_atom": null, "polar_well_depth_upper_bound_meV_per_atom": null, "ideal_switching_field_upper_bound_MV_per_cm": null, "reference_energy_above_the_crystal_meV_per_atom": 1083, "reference_structure": {"space_group": "R-3m", "cell": {"a": 11.203, "c": 4.773}, "sites": [["Tm", "3a", 0, 0, 0], ["H", "9e", 0.5, 0, 0], ["C", "9d", 0.5, 0, 0.5], ["O", "18h", 0.1066, 0.8934, 0.8177]]}}, "structure": {"cell": {"a": 10.248, "c": 3.908}, "sites": [["Tm", "3a", 0, 0, 0], ["H", "9b", 0.1613, 0.8387, 0.4809], ["C", "9b", 0.1794, 0.8206, 0.2134], ["O", "9b", 0.1302, 0.8698, 0.9833], ["O", "9b", 0.2497, 0.7503, 0.159]], "relaxed_in": "r²SCAN", "starting_structure": "a calculated one from the Materials Project"}, "ground_state": {"method": "r²SCAN", "program": "our DFT code", "energy_above_hull_meV_per_atom": 132, "magnetic_order_without_4f_moments": "none"}, "notes_on_the_results": {"notes": ["No polarisation or barrier is given. The reference is a non-polar structure halfway to the reversed crystal, but it has no gap, or one under 0.15 eV, in r²SCAN (whose gaps are usually too narrow). Each atom is taken straight to a nearby place of its kind in the reversed copy, so routes on which a group turns far, and most on which layers slide, aren't tried.", "The reference lies so high that it says little of how firmly the crystal is polar, and no depth is given for the polar well."]}, "run_times": {"this_property": ["Our DFT code, r²SCAN relaxation, 3 runs (13 atoms): from 12 s (4×4×4 k-mesh, 4 steps) to 52 s (112 k-points, 17 steps) on 4 vCPUs (Intel Xeon), summing to 1.9 min.", "Our DFT code, r²SCAN relaxation, 3 runs (13 atoms): from 5 s (7×7×7 k-mesh, 2 steps) to 11 s (250 k-points, 5 steps) on 16 vCPUs (AMD EPYC), summing to 26 s.", "Together these used 15 vCPU-minutes."]}}